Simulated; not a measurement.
{"formula": "Eu2Co2O2SeS", "space_group": "P3m1", "property": "plasma frequency and Fermi velocity", "method": {"name": "r²SCAN", "program": "The DFT code and BoltzTraP2 26.3.1", "known_error": "In our tests on 28 metals, its plasma frequencies missed the measured ones by 13% in the median and were mostly too high, most of all in the magnets Fe and FeSn, at 1.7 and 2.6 times the measured."}, "notes": ["BoltzTraP2 interpolated the bands from 1103 irreducible k-points. The sums over the Fermi surface are at 300 K, without spin–orbit coupling. The plasma frequency is Drude's, unscreened. All electrons are taken to have one mean free path λ, which isn't calculated. Correlations that make electrons heavier are left out.", "r²SCAN puts europium's filled 4f states too high, so the real crystal may be a semiconductor, with no Fermi surface.", "These are the figures of the magnetic order that is given, and can change much with that order.", "The remaining notes are on the crystal's structure and ground state.", "r²SCAN can make the volume of a compound of divalent Eu 5% too small.", "r²SCAN can give a metal moments that are too large, or that the real one lacks, and can choose the wrong order.", "r²SCAN puts the magnetic metals Cr, Fe and Co too low in energy beside many of their compounds, so this crystal's energy above the hull may be too high."], "caution": "The crystal's structure or ground state is in some doubt; see the notes after the results.", "values": {"plasma_frequency_eV": 0.58, "rms_fermi_velocity_1e5_m_per_s": 0.82, "resistivity_times_mean_free_path_1e-16_ohm_m2": 155, "lowest_plasma_frequency_eV": 0.56, "highest_plasma_frequency_eV": 0.62, "resistivity_times_mean_free_path_along_best_axis_1e-16_ohm_m2": 143, "resistivity_times_mean_free_path_along_worst_axis_1e-16_ohm_m2": 188, "spin_polarisation_of_current_percent": 100}, "structure": {"cell": {"a": 3.908, "c": 10.864}, "sites": [["Eu", "1a", 0, 0, 0], ["Eu", "1b", "1/3", "2/3", 0.4848], ["Co", "1c", "2/3", "1/3", 0.2534], ["Co", "1c", "2/3", "1/3", 0.7668], ["O", "1c", "2/3", "1/3", 0.4265], ["O", "1c", "2/3", "1/3", 0.939], ["Se", "1a", 0, 0, 0.6869], ["S", "1b", "1/3", "2/3", 0.1896]], "relaxed_in": "r²SCAN", "starting_structure": "a calculated one from the Open Quantum Materials Database"}, "ground_state": {"method": "r²SCAN", "program": "dft", "energy_above_hull_meV_per_atom": 7, "magnetic_order": "ferrimagnetic"}, "notes_on_the_results": {"notes": ["The plasma frequency is 0.56 eV in the ab plane and 0.62 along c, with a root mean square of 0.58.", "The resistivity times λ is 143 × 10⁻¹⁶ Ω m² in the ab plane and 188 along c, with a harmonic mean of 155.", "The mean plasma frequency is 0.58 eV for the majority spin and 0.00 eV for the minority spin, which add in squares. In these sums the two spins have 0.35 and 0.00 states per eV and atom. With one relaxation time, the current's spin polarisation is 100%, in favour of the majority spin.", "The remaining notes are on the crystal's structure and ground state.", "r²SCAN puts europium's filled 4f states too high, which often closes a gap, and then makes its magnetic order unreliable. In that functional the crystal's electrons nearly fill whole bands, so the real one may well be a semiconductor."]}, "run_times": {"this_property": ["r²SCAN single point with band energies, 8 runs (8 atoms, 845 k-points, spin-polarised): from 32 s (bands at 180 k-points) to 1.7 min (bands at 320 k-points) on 16 vCPUs (Intel Xeon), summing to 7.6 min.", "BoltzTraP2, band interpolation and Boltzmann transport, 4 runs (8 atoms, 15 bands): from 5 s (69 irreducible k-points) to 13 s (1,103 irreducible k-points) on 4 vCPUs (Intel Xeon), summing to 31 s.", "Together these used 2.1 vCPU-hours."]}}